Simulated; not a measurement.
{"formula": "Cu3FeO6", "space_group": "Cmmm", "property": "magnetic ordering temperature, exchange couplings and magnons", "method": {"name": "r²SCAN linear response, with a classical Monte Carlo", "program": "The DFT code and UppASD 6.0.2"}, "notes": ["These values belong to the calculated collinear order, which may well not be the real one, and another order would have others.", "The spins are turned slightly, with all the electrons free to relax, and the energy is mapped on E = −Σ J e·e over pairs of unit vectors, so a positive J favours parallel spins.", "The response leaves out the U with which the crystal was relaxed.", "The model leaves out anisotropy, which can hold a collinear order against a small gain.", "The Curie–Weiss temperature is much rougher than an ordering temperature, and can have the wrong sign where couplings compete.", "A coupling's neighbours are the number of such pairs that an atom of its first site has, on average.", "An element's sites are numbered as they come in the structure.", "The remaining notes are on the crystal's structure and ground state.", "In our tests on ten oxides and oxychlorides of divalent Cu, the gap in r²SCAN with a U missed measured ones by 0.4 eV on average, and was from 1.0 too narrow to 0.4 too wide.", "r²SCAN+U can choose the wrong magnetic order, or give one to a crystal that really has none.", "Where Cu is beyond divalent, the gap and the moments can be false: r²SCAN with a U gave both to LaCuO₃, whose films are paramagnetic metals (Wang et al., arXiv:2504.07369, 2025)."], "caution": "Some of these results are doubtful; see the notes after them.", "structure": {"cell": {"a": 6.778, "b": 9.543, "c": 3.054}, "sites": [["Cu", "2a", 0, 0, 0], ["Cu", "4f", 0.25, 0.25, 0.5], ["Fe", "2b", 0.5, 0, 0], ["O", "4j", 0, 0.3604, 0.5], ["O", "8p", 0.1976, 0.1261, 0]], "relaxed_in": "r²SCAN+U (U = 3 eV on Cu and 2.5 eV on Fe)", "starting_structure": "a calculated one from the Alexandria database"}, "values": {"neel_temperature_K": null, "mean_field_temperature_K": null, "curie_weiss_temperature_K": -314, "model_keeps_the_order": false, "magnon_bandwidth_meV": null, "mean_spins_with_what_they_induce_μB": {"Cu2": 1.68, "Fe": 4.72}, "chief_couplings": [{"pair": "Cu2–Cu2", "distance_Å": 3.05, "neighbours": 2, "spins": "opposed", "J_meV": -5.5}, {"pair": "Cu2–Cu2", "distance_Å": 3.39, "neighbours": 2, "spins": "parallel", "J_meV": 4.5}, {"pair": "Cu2–Cu2", "distance_Å": 4.77, "neighbours": 2, "spins": "opposed", "J_meV": -9.1}, {"pair": "Cu2–Cu2", "distance_Å": 5.85, "neighbours": 2, "spins": "opposed", "J_meV": -4.7}, {"pair": "Cu2–Cu2", "distance_Å": 5.85, "neighbours": 2, "spins": "opposed", "J_meV": -0.7}, {"pair": "Cu2–Cu2", "distance_Å": 6.6, "neighbours": 6, "spins": "parallel", "J_meV": 2.5}, {"pair": "Cu2–Cu2", "distance_Å": 6.6, "neighbours": 2, "spins": "parallel", "J_meV": 0.3}, {"pair": "Fe–Fe", "distance_Å": 3.05, "neighbours": 2, "spins": "opposed", "J_meV": -11.0}, {"pair": "Cu2–Fe", "distance_Å": 3.3, "neighbours": 2, "spins": "opposed", "J_meV": -14.5}, {"pair": "Cu2–Fe", "distance_Å": 3.3, "neighbours": 2, "spins": "parallel", "J_meV": -8.5}]}, "ground_state": {"method": "r²SCAN+U", "program": "dft", "energy_above_hull_meV_per_atom": 154, "magnetic_order": "antiferromagnetic"}, "notes_on_the_results": {"notes": ["In this calculation it is an insulator, with a gap of 0.49 eV. That is judged on a k-mesh, between whose points so narrow a gap may close. The moment on O1 (0.22 μB) counts as induced, and not as a spin. Induced moments are by Hirshfeld's partitioning.", "All of one atom's couplings add up to: Cu2 +75.6, Fe +45.7 meV. In such a sum each counts as positive where it favours this order. The model fades them out between 7 and 14 Å, and each sum is of the faded ones, though the chief couplings are given whole. Pairs that the crystal's symmetry relates have different couplings in this order, which no Heisenberg model on a rigid lattice would give. One cause may be that the order strains the cell, so that the pairs' lengths differ from those listed by up to 0.02 Å. The couplings are therefore averaged for all but the magnons, and then add up to: Cu2 +64.2, Fe +22.8 meV. In the model, parallel spins lie 74 meV per spin above this order, with the structure held.", "Cooled in UppASD, the model ends in a spiral or canted state, 1.8 meV per spin below this order. That gain is 6.8% of the cooled state's energy. In that state the Fe–Fe pairs at 3.05 Å that are opposed in this order have a mean cosine of +1.00, and the Cu2–Fe pairs at 3.30 Å that are parallel in this order have a mean cosine of −0.53.", "In a classical Monte Carlo (UppASD) the cooled state orders at 176 K, against 248 K in mean field. Since that state isn't the collinear order that was calculated, neither of its temperatures is given as a value. Couplings from small turns may not hold so far from the calculated order, so they suggest only that turning some spins would lower it.", "The response is on a k-mesh of 150 points, with a smearing of 0.05 eV.", "With the same couplings, quantum spins that all had one S would have mean-field and Curie–Weiss temperatures (S + 1)/S times as large as these classical ones. But the model's moments differ in size, and if the real spins do too, no such factor holds.", "For Cr, Mn, Fe and Ni, r²SCAN's couplings are usually too strong (judging by Alaei et al., arXiv:2504.15764). Classical spins order too low, which partly hides that in the temperature.", "On Cu, r²SCAN's magnons are probably too high, as Sr₂CuO₂Cl₂'s are by nearly half.", "The remaining notes are on the crystal's structure and ground state.", "In its magnetic order, a distortion strains the crystal by up to 0.5% and shifts atoms by up to 0.03 Å, which is averaged out in the structure that is given."]}, "run_times": {"this_property": ["r²SCAN single point (20 atoms, 72 k-points, spin-polarised, light settings): 14 s on 16 vCPUs (AMD EPYC).", "r²SCAN single point with exchange couplings (20 atoms, 150 k-points, spin-polarised): 25 min on 16 vCPUs (Intel Xeon).", "UppASD, classical Heisenberg Monte Carlo temperature scan with the model's ground state and spin waves (6 spins and 1,066 couplings per cell, supercells of some thousands of spins): 5.0 min on 2 vCPUs (AMD EPYC).", "Together these used 6.9 vCPU-hours."]}}